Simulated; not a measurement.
{"formula": "Pt2ZnAl", "space_group": "P4/mmm", "property": "electric field gradients and quadrupole couplings", "method": {"name": "r²SCAN", "program": "dft", "known_error": "These runs use's own PAW data, which differ from the ground state's."}, "notes": ["The gradients are for atoms at rest. Vzz is the tensor's principal value of largest size. A coupling is the size of eQVzz/h, for the isotope's tabulated quadrupole moment Q (Stone, IAEA, INDC(NDS)-0833, 2021).", "Spin–orbit coupling is left out, which can move the gradients at and beside Pt. In our tests it moved some heavy elements' by next to nothing, and Bi's in Bi₂Se₃ by over half.", "We haven't compared a gradient at Pt with measurement, so the known error doesn't cover it."], "caution": "Some of these results are doubtful; see the notes after them.", "structure": {"cell": {"a": 2.836, "c": 7.088}, "sites": [["Pt", "2g", 0, 0, 0.2621], ["Zn", "1c", 0.5, 0.5, 0], ["Al", "1d", 0.5, 0.5, 0.5]], "relaxed_in": "r²SCAN", "starting_structure": "a calculated one from the Alexandria database"}, "values": {"sites": {"Pt": {"Vzz_1e21_V_per_m2": 13.8, "asymmetry": 0.0, "Vzz_axis": "along c"}, "Zn": {"Vzz_1e21_V_per_m2": -2.16, "asymmetry": 0.0, "isotope": "67Zn", "quadrupole_coupling_size_MHz": 6.36, "highest_NQR_line_MHz": 1.91}, "Al": {"Vzz_1e21_V_per_m2": -0.81, "asymmetry": 0.0, "isotope": "27Al", "quadrupole_coupling_size_MHz": 2.88, "highest_NQR_line_MHz": 0.863}}}, "ground_state": {"method": "r²SCAN", "program": "dft", "energy_above_hull_meV_per_atom": 16, "magnetic_order": "none"}, "notes_on_the_results": {"notes": ["By Löwdin's projections in the DFT code, Pt's d orbitals hold 9.15 electrons, and dxy + dx²−y² − (dxz + dyz)/2 − dz² is −0.08, with z along the axis of Vzz. These counts move charge from anions to cations, so they compare only between sites with like neighbours, and to about 0.03 electron. A positive imbalance makes Vzz more positive, but uneven p orbitals, which aren't counted, often outweigh it.", "The gradient at Pt is what is left of large parts that cancel.", "At Zn and Al, a coarser mesh of k-points may change the gradient by up to a quarter, or by 0.04 × 10²¹ V/m² where it is small."]}, "run_times": {"this_property": ["r²SCAN single point with electric field gradients (4 atoms, 17,248 k-points): 54 s on 4 vCPUs (Intel Xeon).", "r²SCAN single point with electric field gradients on a coarser k-mesh as a check (4 atoms, 6,400 k-points): 16 s on 4 vCPUs (Intel Xeon).", "r²SCAN single point (4 atoms, 3,888 k-points): 17 s on 4 vCPUs (AMD EPYC).", "Together these used 5.8 vCPU-minutes."]}}